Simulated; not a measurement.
{"formula": "Ti4Pd3Al2", "space_group": "C2/m", "property": "plasma frequency and Fermi velocity", "method": {"name": "r²SCAN", "program": "The DFT code and BoltzTraP2 26.3.1", "known_error": "In our tests on 28 metals, its plasma frequencies missed the measured ones by 13% in the median and were mostly too high, most of all in the magnets Fe and FeSn, at 1.7 and 2.6 times the measured."}, "notes": ["BoltzTraP2 interpolated the bands from 1667 irreducible k-points. The sums over the Fermi surface are at 300 K, without spin–orbit coupling. The plasma frequency is Drude's, unscreened. All electrons are taken to have one mean free path λ, which isn't calculated. Correlations that make electrons heavier are left out.", "These are the figures of the magnetic order that is given, and can change much with that order.", "The remaining notes are on the crystal's structure and ground state.", "r²SCAN can give a metal moments that are too large, or that the real one lacks, and can choose the wrong order."], "values": {"plasma_frequency_eV": 2.34, "rms_fermi_velocity_1e5_m_per_s": 2.34, "resistivity_times_mean_free_path_1e-16_ohm_m2": 22.4, "lowest_plasma_frequency_eV": 2.02, "highest_plasma_frequency_eV": 2.7, "resistivity_times_mean_free_path_along_best_axis_1e-16_ohm_m2": 17.3, "resistivity_times_mean_free_path_along_worst_axis_1e-16_ohm_m2": 27.1}, "structure": {"cell": {"a": 9.33, "b": 4.152, "c": 8.181, "beta": 118.49}, "sites": [["Ti", "4i", 0.013, 0, 0.3376], ["Ti", "4i", 0.3285, 0, 0.1168], ["Pd", "2a", 0, 0, 0], ["Pd", "4i", 0.3351, 0, 0.451], ["Al", "4i", 0.3283, 0, 0.7738]], "relaxed_in": "r²SCAN", "starting_structure": "a calculated one from the Alexandria database"}, "ground_state": {"method": "r²SCAN", "program": "dft", "energy_above_hull_meV_per_atom": 14, "magnetic_order": "antiferromagnetic"}, "notes_on_the_results": {"notes": ["The plasma frequency is 2.70 eV at 14° from the normal to the ab plane, 2.26 at 14° from a and 2.02 along b, with a root mean square of 2.34. On their own k-mesh, these sums have 0.60 states per eV and atom at the Fermi level.", "The resistivity times λ is 17.3 × 10⁻¹⁶ Ω m² at 10° from the normal to the ab plane, 25.6 at 10° from a and 27.1 along b, with a harmonic mean of 22.4."]}, "run_times": {"this_property": ["r²SCAN single point with band energies, 11 runs (18 atoms, 384 k-points, spin-polarised): from 66 s (bands at 85 k-points) to 1.9 min (bands at 320 k-points) on 16 vCPUs (AMD EPYC), summing to 17 min.", "BoltzTraP2, band interpolation and Boltzmann transport, 4 runs (18 atoms, 20 bands): from 5 s (85 irreducible k-points) to 22 s (1,667 irreducible k-points) on 4 vCPUs (AMD EPYC), summing to 41 s.", "Together these used 4.5 vCPU-hours."]}}